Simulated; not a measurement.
{"formula": "Ni3Cu", "space_group": "P-6m2", "property": "magnetic ground state among collinear orders", "method": {"name": "r²SCAN", "program": "dft", "known_error": "On metals of V to Ni other than oxides and halides in our tests, it told rightly whether a magnet has a net moment or is an antiferromagnet in 82 of 96, made strong magnets' net moments 14% too large on average, and gave moments to 13 of 22 that have no magnetic order. Its competing phases and elements may have used one too. Put on one zero, their energies agreed within 0.13 meV per atom in nine of ten, but about one magnetic run in fifty ended in another state."}, "notes": ["The moments are spins alone, and a site's is that within a sphere whose radius is about 0.4 of its atom's shortest bond.", "A label such as Ni1 counts that element's sites, in the structure's order.", "Moments that are too large can reverse the polarisation's sign, as they do in iron.", "In our tests r²SCAN made most magnetic metals' net moments too large, a few by over half. A weak moment can be several times too large, and even a large one may not be real."], "caution": "Some of these results are doubtful; see the notes after them.", "values": {"magnetic_order": "ferromagnetic", "kind_of_order_is_decided_in_this_method": false, "net_moment_μB_per_formula_unit": 1.99, "magnetisation_T": 0.54, "site_moments_μB": {"Ni1": 0.79, "Ni2": 0.71}, "spin_polarisation_at_fermi_level_percent": -64, "list_of_orders": [{"order": "parallel spins", "energy_meV_per_magnetic_atom": 0}, {"order": "spins opposed in none of the Ni1–Ni2 pairs at 2.46 Å, none at 3.48 Å and all of the Ni2–Ni2 pairs at 4.15 Å", "energy_meV_per_magnetic_atom": 1.5}, {"order": "spins opposed in all of the Ni1–Ni2 pairs at 2.46 Å, all at 3.48 Å and none of the Ni2–Ni2 pairs at 4.15 Å (0.5 μB on Ni)", "energy_meV_per_magnetic_atom": 64}]}, "structure": {"cell": {"a": 2.47, "c": 8.147}, "sites": [["Ni", "1a", 0, 0, 0], ["Ni", "2h", "1/3", "2/3", 0.2455], ["Cu", "1f", "2/3", "1/3", 0.5]], "relaxed_in": "r²SCAN", "starting_structure": "a calculated one from the Alexandria database"}, "ground_state": {"method": "r²SCAN", "program": "dft", "energy_above_hull_meV_per_atom": 37}, "notes_on_the_results": {"notes": ["By their coarse meshes of k-points, the list's energies can be several meV off.", "The polarisation is averaged over about 0.1 eV, and is negative since it favours the minority spin.", "Another structure of this formula, one from Alexandria in space group R-3m, lies 11 meV per atom below the crystal.", "The magnetic order is undecided, since the lowest states are too close to rank with confidence. One of them has opposed spins and no net moment, and the values are for another.", "This is the lowest state found from 11 collinear starts. The list's distances and energies, per Ni, are from rougher runs with fewer k-points, on the structure relaxed from parallel spins. With the two compared states relaxed and with the full k-points, the best other state lies 1.3 meV per Ni higher. The list leaves out further states, from +68 up."]}}